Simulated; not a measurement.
{"formula": "SmAgS2", "space_group": "P4_32_12", "property": "elastic stiffness", "method": {"name": "r²SCAN, from the stresses under strains of about 1% with the atoms relaxed, at 0 K", "program": "our DFT code", "known_error": "In our tests of r²SCAN on semiconductors and insulators without moments, the bulk modulus was typically 6% from the measured one (167 crystals), and the shear modulus 4%, mostly too high (57)."}, "notes": ["The constants are the independent ones, in Voigt's notation, with x along a and y in the plane of a and b.", "The first three moduli are a polycrystal's, as Hill's means of Reuss's and Voigt's bounds, and they give the sound speeds and the Debye temperature. The hydrostatic bulk modulus is a single crystal's, in the limit of zero pressure. The minimum conductivity is Cahill's estimate of what vibrations alone would carry in the same solid fully disordered, at high temperature, and isn't the crystal's.", "An elastically stable crystal can still have unstable vibrations.", "With 4f held in the core, any softening from those electrons' order or their response to a strain is left out. In our tests on 19 such crystals of trivalent lanthanides, eight of them elements, the bulk modulus was typically 4% from the measured one.", "The remaining notes are on the crystal's structure and ground state.", "Sm is calculated as trivalent, with its 4f electrons held in the core, so their moment and levels are left out. Its PAW file is pslibrary's, regenerated with an added f projector that was set by agreement with VASP.", "Sm's empty 4f level may really lie below the conduction band, and narrow the gap.", "r²SCAN puts Cu's and Ag's filled d levels too high, so such a compound's gap is typically 0.6 to 1.1 eV too narrow, and can close."], "structure": {"cell": {"a": 7.769, "c": 12.74}, "sites": [["Ag", "8b", 0.0169, 0.258, 0.3054], ["Sm", "8b", 0.001, 0.2499, 0.8724], ["S", "8b", 0.0259, 0.2248, 0.6518], ["S", "8b", 0.0328, 0.2825, 0.0929]], "relaxed_in": "r²SCAN", "starting_structure": "a calculated one from the Materials Project"}, "values": {"bulk_modulus_GPa": 52.3, "shear_modulus_GPa": 21.6, "young_modulus_GPa": 57.0, "poisson_ratio": 0.32, "elastically_stable": true, "elastic_constants_GPa": {"C11": 106, "C12": 76.3, "C13": 29.4, "C33": 50.8, "C44": 15.7, "C66": 46.9}, "density_g_per_cm3": 5.57, "hydrostatic_bulk_modulus_GPa": 45.3, "bulk_modulus_bounds_GPa": [45.3, 59.3], "shear_modulus_bounds_GPa": [19.0, 24.2], "universal_anisotropy_index": 1.7, "bulk_over_shear_modulus": 2.42, "young_moduli_along_x_y_z_GPa": [49.8, 49.8, 41.3], "linear_compressibilities_along_x_y_z_per_TPa": [2.84, 2.84, 16.4], "longitudinal_sound_speed_km_per_s": 3.82, "transverse_sound_speed_km_per_s": 1.97, "mean_sound_speed_km_per_s": 2.21, "debye_temperature_K": 228, "minimum_lattice_thermal_conductivity_W_per_m_K": 0.52}, "ground_state": {"method": "r²SCAN", "program": "our DFT code", "energy_above_hull_meV_per_atom": 4, "magnetic_order_without_4f_moments": "none"}, "notes_on_the_results": {"notes": ["The remaining notes are on the crystal's structure and ground state.", "The crystal's relaxation began in space group P2_1 with 32 atoms in the primitive cell, and ended within 0.03 Å of the higher symmetry of space group P4_32_12."]}, "run_times": {"this_property": ["Our DFT code, r²SCAN relaxation in a fixed cell for the elastic constants, 9 runs (32 atoms, 24 k-points): from 26 s (1 step) to 90 s (5 steps) on 16 vCPUs (AMD EPYC), summing to 10 min."]}}